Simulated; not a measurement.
{"formula": "Y5SbS5", "space_group": "C2/m", "property": "relaxed structure and formation energy", "method": {"name": "r²SCAN+rVV10", "program": "dft"}, "notes": ["A learned potential took the relaxation's first steps, and DFT finished it. No distortion of lower symmetry was looked for, except any that an order of spins or orbitals brings, so the crystal may be unstable against one.", "The values with spin–orbit coupling rest on a further run, with no atom moved. All the others leave it out.", "The hull is built from a list of measured and predicted phases of these elements, in the same method. Most of those were relaxed by a learned potential and then loosely by DFT, which in a few left the potential's cell as it was.", "In our tests the cohesive energies of 22 transition metals missed by 0.4 eV per atom on average, and a compound carries its elements' errors in proportion.", "The states at the Fermi level are averaged over about 0.1 eV.", "A label such as Y1 counts that element's sites, in the structure's order.", "The formation energy is relative to hcp Y (ferromagnetic in r²SCAN+rVV10, unlike the real metal; the moments lower that metal by about 40 meV per Y atom), rhombohedral Sb and orthorhombic S₈.", "Our list of phases has no other structure of this formula, so none was compared."], "structure": {"cell": {"a": 12.547, "b": 5.662, "c": 8.009, "beta": 108.35}, "sites": [["Y", "2a", 0, 0, 0], ["Y", "4i", 0.3294, 0, 0.6515], ["Y", "4i", 0.3332, 0, 0.1825], ["Sb", "2b", 0, 0.5, 0], ["S", "2d", 0, 0.5, 0.5], ["S", "4i", 0.1659, 0, 0.3334], ["S", "4i", 0.1734, 0, 0.842]], "relaxed_in": "r²SCAN+rVV10", "before_relaxation": {"source": "a calculated one from the Alexandria database", "space_group": "C2/m", "cell": {"a": 12.613, "b": 5.707, "c": 8.057, "beta": 108.45}, "sites": [["Y", "2a", 0, 0, 0], ["Y", "4i", 0.3289, 0, 0.6509], ["Y", "4i", 0.3328, 0, 0.1823], ["Sb", "2b", 0, 0.5, 0], ["S", "2d", 0, 0.5, 0.5], ["S", "4i", 0.1659, 0, 0.3322], ["S", "4i", 0.1736, 0, 0.8428]]}}, "values": {"formation_energy_eV_per_atom": -2.139, "energy_above_hull_meV_per_atom": 83, "cohesive_energy_eV_per_atom": 5.77, "band_gap_eV": 0.0, "states_at_fermi_level_per_eV_per_atom": 0.28, "unenhanced_sommerfeld_coefficient_mJ_per_K2_per_mol_of_atoms": 0.66, "density_g_per_cm3": 4.47, "volume_Å3_per_atom": 24.55, "magnetic_order": "none", "formation_energy_with_spin_orbit_eV_per_atom": -2.139, "band_gap_with_spin_orbit_eV": 0.0, "states_at_fermi_level_with_spin_orbit_per_eV_per_atom": 0.28, "dimensions_of_bonding": 3, "is_polar": false, "nearest_neighbours_Å": {"Y–S": 2.72, "Y–Sb": 2.83}, "neighbours": {"Y1": "4 S (2 at 2.82 and 2 at 2.84 Å) and 2 Sb at 2.83 Å", "Y2 and Y3": "5 S at 2.72 to 2.84 Å and 1 Sb at 2.91 to 2.93 Å", "Sb": "6 Y (2 at 2.83, 2 at 2.91 and 2 at 2.93 Å) [octahedron, angles 87 to 93°]", "S1": "4 Y (2 at 2.74 and 2 at 2.77 Å)", "S2": "5 Y at 2.72 to 2.83 Å", "S3": "5 Y (1 at 2.83 and 4 at 2.84 Å)"}, "shortest_distances_of_other_pairs_Å": {"Y–Y": 3.77}, "lowest_mixture_of_other_formulas": [{"formula": "Y5S6", "space_group": "C2/m", "share_of_atoms": 0.6, "formation_energy_eV_per_atom": -2.397, "structure_is_from": "Alexandria"}, {"formula": "Y5S7", "space_group": "C2/m", "share_of_atoms": 0.218, "formation_energy_eV_per_atom": -2.422, "structure_is_from": "the Materials Project"}, {"formula": "YSb", "space_group": "Fm-3m", "share_of_atoms": 0.182, "formation_energy_eV_per_atom": -1.405, "structure_is_from": "the Materials Project"}], "energy_above_that_mixture_meV_per_atom": 83}, "notes_on_the_results": {"notes": ["Through its 4 S, Y1 shares edges with 2 Y, and corners with 12 Y (Y–S–Y 91 to 179°). Through its 5 S, Y2 shares edges with 5 Y, and corners with 9 Y (Y–S–Y 92 to 180°). Through its 5 S, Y3 shares edges with 6 Y, and corners with 7 Y (Y–S–Y 91 to 180°). That count leaves out Sb.", "No lower state came from starting with parallel spins."], "on_the_method": {"known_error": "On compounds with a large volume per atom in our tests, it missed measured formation enthalpies by 0.06 eV per atom and volumes by 1.7% on average. Its competing phases and elements may have used any of our builds. Put on one zero, their energies agreed within 0.13 meV per atom in nine of ten, but about one magnetic run in fifty ended in another state."}}, "run_times": {"relaxation_and_ground_state": ["The learned potential PET-MAD, first guess at the structure, which DFT may not use (11 atoms): 13 s on 4 vCPUs (Intel Xeon).", "r²SCAN+rVV10 single point (11 atoms, 36 k-points, spin-polarised): 10 s on 4 vCPUs (AMD EPYC).", "r²SCAN+rVV10 single point, 4 runs (11 atoms): from 3 s (135 k-points, light settings) to 11 s (384 k-points) on 16 vCPUs (AMD EPYC), summing to 31 s.", "r²SCAN+rVV10 relaxation (11 atoms, 162 k-points, 5 steps): 11 s on 16 vCPUs (AMD EPYC).", "r²SCAN+rVV10 single point with band energies (11 atoms, 192 k-points, bands at 239 k-points): 13 s on 16 vCPUs (AMD EPYC).", "r²SCAN+rVV10 single point with density of states (11 atoms, 75 k-points, 600-point k-mesh for the density of states): 11 s on 16 vCPUs (AMD EPYC).", "r²SCAN+rVV10+SOC single point with density of states (11 atoms, 75 k-points, 600-point k-mesh for the density of states): 19 s on 16 vCPUs (AMD EPYC).", "Together these used 24 vCPU-minutes."]}}